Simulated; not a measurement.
{"formula": "Sr2YNbO6", "space_group": "C2/m", "property": "band gap", "method": {"name": "HSE06, without phonons or spin–orbit coupling, but for the values that name the coupling", "program": "dft"}, "notes": ["Coordinates of k are in the reciprocal axes of the conventional cell."], "values": {"band_gap_eV": 4.81, "gap_type": "indirect", "valence_top_at": "zone-boundary point k = (1, 0, 0)", "conduction_bottom_at": "Γ", "least_direct_gap_eV": 4.87, "least_direct_gap_at": "zone-boundary point k = (1, 0, 0)", "band_gap_with_spin_orbit_eV": 4.8}, "measured": ["Measured on Sr2YNbO6 (P21/c): band gap 3.9 eV (powder, diffuse reflectance)."], "structure": {"cell": {"a": 10.048, "b": 5.847, "c": 5.879, "beta": 125.05}, "sites": [["Sr", "4i", 0.2481, 0, 0.7348], ["Y", "2a", 0, 0, 0], ["Nb", "2d", 0, 0.5, 0.5], ["O", "4i", 0.2665, 0, 0.1773], ["O", "8j", 0.0499, 0.2616, 0.3163]], "relaxed_in": "r²SCAN", "starting_structure": "a calculated one from the Alexandria database"}, "ground_state": {"method": "r²SCAN", "program": "dft", "energy_above_hull_meV_per_atom": 8, "band_gap_eV": 3.81, "magnetic_order": "none"}, "notes_on_the_results": {"notes": ["The gap with spin–orbit coupling is HSE06's, less the 0.01 eV that the coupling takes from the gap in r²SCAN on this structure.", "The remaining notes are on the crystal's structure and ground state.", "The crystal lies 8 meV per atom above another structure of this formula, a measured one (COD 2100265) in space group P2_1/c."], "on_the_method": {"known_error": "In our tests on 35 oxides of early transition metals to which it gave over 4 eV, HSE06's gap was always wider than the measured one, mostly an edge of absorption, by 1.0 eV on average."}}, "run_times": {"this_property": ["HSE06 single point with band energies (10 atoms, 48 k-points, bands at 7 k-points): 12 s on 16 vCPUs (AMD EPYC).", "r²SCAN+SOC single point with band energies (10 atoms, 4×4×4 k-mesh, with a search for the band edges over many further k-points): 9 s on 16 vCPUs (AMD EPYC).", "Together these used 5.6 vCPU-minutes.", "Of these, the runs added for a study of the band edges with spin–orbit coupling (methods run: r²SCAN+SOC) used 2.4 vCPU-minutes.", "A calculation may also rest on runs that weren't added for it."]}}